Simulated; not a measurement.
{"subject": "Diffusion of P in place of Si, with one Si vacancy, along the coincidence interface of Si-terminated CoSi2(111) with Si-terminated 3C-SiC(111)", "series": ["Vacancies, alone or with a guest, diffusing along the coincidence interface of Si-terminated CoSi2(111) with Si-terminated 3C-SiC(111), in which the moving element changes", "Diffusion of P in place of Si, with one Si vacancy, along interfaces of CoSi2 (fluorite), in which the liner or cap changes"], "method": "Plane-wave PAW r²SCAN, at a cutoff of 510 eV, with no spin–orbit coupling, zero-point energy, tunnelling or entropy. The periodic cell has 212 sites and one defect, 11.3 Å from its images. Its size is fixed, as are the atoms at its second interface, 12.5 Å away through the CoSi2 and 10.1 Å on the other side. The perfect crystal's cell has 96 sites, and meshes that are about as dense. The perfect crystal's lowest form was also relaxed in r²SCAN in a cell of 324 sites. That changes its lowest energy by -0.11 eV in r²SCAN, and the segregation energies count from there. PBEsol and RPBE take r²SCAN's change. The perfect crystal's barriers are still the smaller cell's. A learned potential proposed the defect's forms and the hops between them, some of several atoms at once, from 4.5 Å into the CoSi2, where heights are negative, to 1.0 Å beyond the interface. Any Si site of the SiC in that zone counted as the wire's do. The guest wasn't tried on the other sites of the SiC or inside that, where it may lie lower. An optimiser of ours then relaxed on r²SCAN's forces the forms that might be lowest, and the forms and saddles of the lowest routes, aiming at 0.03 eV/Å, on 4 k-points and with a Gaussian smearing of 0.25 eV. Those runs had no spin. It passed by those of the host's hops that the potential, corrected by the case's DFT results, put about 0.3 eV or more under their route's top. For some lesser hop it found only a path that stays under the route's top, and no saddle. Hops in which atoms pass from site to site in a ring round the cell, or that take an antisite about half its width from the rest of the defect, were left out. Each relaxed hop was traced from end to end, in steps that move no atom by more than about 1 Å, so a short one may have no points but its ends and its top. No frequencies were calculated. Each energy is a single point on 25 k-points, with a search for lower electronic states, extrapolated from a smearing of 0.15 eV. There the program solves a few k-points and interpolates to the rest, and the search's trials take a coarser mesh. The other methods are such single points on r²SCAN's deciding structures, on 25 k-points, scaled to their own volume of CoSi2: PBEsol (390 eV, lengths × 0.9993) and RPBE (390 eV, lengths × 1.0144). Lengths, charges and moments are r²SCAN's. A route is a chain of hops that carries P on without end, at least partly along the named direction, and its migration barrier is its highest point over that defect's lowest form. A guest and its vacancy or extra atom travel together, within about half the cell's width, so routes on which they part are left out. Of the host's atoms only Si was sent from site to site, so forms and routes with antisites weren't sought, though any that turned up count. They could raise or lower the barrier. Each migration barrier counts from the lowest state in its own cell, so where the interface binds the mover it can have a higher one than the crystal and still carry more.", "known_errors": "In random cases without a gap, a second search, twice as hard and on another potential, changed the easiest direction's value by 0.03 eV on average (2% of the mean value), and by over 0.1 eV in 4 of 32, and the other direction's by 0.02 eV on average (1% of the mean value), and by over 0.1 eV in 3 of 32. In tests, mostly of metals' grain boundaries, a new search in a cell of about twice the area changed the easiest direction's value by 0.15 eV on average (8% of the mean value), and by over 0.1 eV in 7 of 12, and the other direction's by 0.13 eV on average (6% of the mean value), and by over 0.1 eV in 3 of 11. One ordered boundary or interface at 0 K isn't a real one, which is more disordered and has many routes. ", "lab_check": "This sort missed its lab check, of activation energies along wires' interfaces. Differences between liners or caps were off by 0.39 eV, or 128% of their measured size. Real liners and caps are often amorphous, and ours are crystals.", "clean_interface": {"method": "r²SCAN", "surface_cells_of_wire_and_partner": [9, 13], "angle_between_their_shortest_lattice_vectors_deg": 13.9, "wire_strain_percent": 0, "partner_principal_strains_percent": [1.5, 1.5], "wire_thickness_A": 12.5, "partner_thickness_A": 10.2, "wire_atoms_in_a_full_layer": 27, "wire_atoms_added_at_the_interface": 0, "wires_outer_layers": [{"atoms": 27, "spacing_from_the_partners_first_layer_A": 2.81}], "pairs_across_the_interface": {"Co-C": {"shortest_A": 3.48}, "Co-Si": {"shortest_A": 2.53, "within_2.84_A": {"pairs_per_nm2": 5.4, "mean_A": 2.58}}, "Si-C": {"shortest_A": 2.94}, "Si-Si": {"shortest_A": 2.36, "within_2.66_A": {"pairs_per_nm2": 8.2, "mean_A": 2.46}}}, "a_layer_of_the_wire": "It has 3 planes, over which its values are means. The outermost plane is 2.18 Å from the partner's first layer.", "work_of_separation_J_m2": 2.98, "work_of_parting_one_layer_within_the_wire_J_m2": 3.09, "found_by": "learned potentials' searches over translations and the number of the wire's formula units, with the lowest forms relaxed in r²SCAN. The orientation and termination were chosen, and the interface was kept sharp."}, "doubts": ["Some of these results are doubtful; see the notes after them."], "in_the_perfect_crystal": [{"defect": "P in place of Si, with one Si vacancy", "searched": {"PET-MAD": {"starts": 105, "forms": 16, "paths": 53}, "r²SCAN": {"forms": 4, "paths": 4, "further_tops_looked_at": 1}}, "forms": [{"form": "A", "P": {"neighbours_A": {"Co": [2.22, 2.22, 2.23, 2.24], "Si": [2.67, 2.67, 2.67, 2.68, 2.68]}, "next_atom_beyond_those_A": 3.68, "Voronoi_volume_A3": 13.5, "from_the_nearest_Si_site_A": 0.02, "Bader_charge_e": -0.4}, "emptiest_Si_site_before_it_was_emptied": {"neighbours_A": {"Co": [2.3, 2.3, 2.3, 2.3], "Si": [2.66, 2.66, 2.66, 2.66, 2.66, 2.66]}, "next_atom_beyond_those_A": 3.76, "Voronoi_volume_A3": 13.5}, "nearest_atom_to_that_site_now_A": 2.14, "P_to_that_A": 2.68, "over_the_lowest_form_eV": {"r²SCAN": 0.0}}, {"form": "B", "P": {"neighbours_A": {"Co": [2.19, 2.2, 2.24, 2.32], "Si": [2.6, 2.63, 2.71, 2.78, 2.79]}, "next_atom_beyond_those_A": 3.7, "Voronoi_volume_A3": 14.5, "from_the_nearest_Si_site_A": 0.08, "Bader_charge_e": -0.44}, "emptiest_Si_site_before_it_was_emptied": {"neighbours_A": {"Co": [2.3, 2.3, 2.3, 2.3], "Si": [2.66, 2.66, 2.66, 2.66, 2.66, 2.66]}, "next_atom_beyond_those_A": 3.76, "Voronoi_volume_A3": 13.5}, "nearest_atom_to_that_site_now_A": 2.15, "P_to_that_A": 2.64, "host_atoms_well_off_their_sites": 1, "over_the_lowest_form_eV": {"r²SCAN": 1.07}}], "main_hops": [{"hop": 1, "between_forms": ["B", "B"], "atoms_that_move_A": [["P", 2.62]], "P_at_the_top": {"neighbours_A": {"Co": [2.19, 2.19], "Si": [2.41, 2.47]}, "next_atom_beyond_those_A": 2.72, "Voronoi_volume_A3": 15.6, "Bader_charge_e": -0.57}, "top_over_its_two_ends_eV": {"r²SCAN": [0.57, 0.57]}, "top_over_the_lowest_form_eV": {"r²SCAN": 1.64}}, {"hop": 2, "between_forms": ["A", "B"], "atoms_that_move_A": [["Co", 2.5]], "Co_at_the_top": {"neighbours_A": {"P": [2.1], "Si": [2.18, 2.18]}, "next_atom_beyond_those_A": 2.7, "Voronoi_volume_A3": 14.9, "Bader_charge_e": -0.12, "moment_muB": 1.21}, "top_over_its_two_ends_eV": {"r²SCAN": [1.98, 0.9]}, "top_over_the_lowest_form_eV": {"r²SCAN": 1.98}}, {"hop": 3, "between_forms": ["A", "one that isn't listed"], "atoms_that_move_A": [["Si", 2.73]], "Si_at_the_top": {"neighbours_A": {"Co": [2.12, 2.13]}, "next_atom_beyond_those_A": 2.61, "Voronoi_volume_A3": 15.5, "Bader_charge_e": 0.8}, "top_over_the_lowest_form_eV": {"r²SCAN": 2.0}}], "lowest_route_in_any_direction": {"hops_in_a_repeat": 10, "repeat_A": 3.76, "highest_hop": 3, "migration_barrier_eV": {"r²SCAN": 2.0, "PBEsol": 1.88, "RPBE": 1.77}}}], "at_the_interface": [{"defect": "P in place of Si, with one Si vacancy", "searched": {"PET-MAD": {"starts": 614, "forms": 314, "paths": 623}, "r²SCAN": {"forms": 56, "paths": 24, "further_tops_looked_at": 49}}, "forms": [{"form": "A", "P": {"height_A": -1.04, "neighbours_A": {"Co": [2.26, 2.26, 2.31], "Si": [2.26, 2.45, 2.51]}, "next_atom_beyond_those_A": 2.87, "Voronoi_volume_A3": 14.2, "from_the_nearest_Si_site_A": 0.28, "Bader_charge_e": -1.0}, "emptiest_Si_site_before_it_was_emptied": {"height_A": -1.02, "neighbours_A": {"Co": [2.24, 2.25, 2.27], "Si": [2.39, 2.44, 2.61, 2.76]}, "next_atom_beyond_those_A": 2.94, "Voronoi_volume_A3": 13.8}, "nearest_atom_to_that_site_now_A": 1.65, "P_to_that_A": 3.49, "over_the_lowest_form_eV": {"r²SCAN": 0.0}}, {"form": "B", "P": {"height_A": -1.1, "neighbours_A": {"Co": [2.21, 2.22, 2.24], "Si": [2.3, 2.52, 2.52, 2.74]}, "next_atom_beyond_those_A": 3.22, "Voronoi_volume_A3": 14.1, "from_the_nearest_Si_site_A": 0.06, "Bader_charge_e": -0.85}, "emptiest_Si_site_before_it_was_emptied": {"height_A": -4.07, "neighbours_A": {"Co": [2.22, 2.29, 2.29, 2.29], "Si": [2.61, 2.65, 2.65, 2.67, 2.69, 2.76]}, "next_atom_beyond_those_A": 3.61, "Voronoi_volume_A3": 13.3}, "nearest_atom_to_that_site_now_A": 1.42, "P_to_that_A": 5.22, "host_atoms_well_off_their_sites": 1, "over_the_lowest_form_eV": {"r²SCAN": 0.01}}, {"form": "C", "P": {"height_A": -1.01, "neighbours_A": {"Co": [2.18, 2.19, 2.23], "Si": [2.4, 2.42]}, "next_atom_beyond_those_A": 2.71, "Voronoi_volume_A3": 13.4, "from_the_nearest_Si_site_A": 0.32, "Bader_charge_e": -0.72}, "emptiest_Si_site_before_it_was_emptied": {"height_A": -1.02, "neighbours_A": {"Co": [2.24, 2.25, 2.27], "Si": [2.39, 2.44, 2.61, 2.76]}, "next_atom_beyond_those_A": 2.94, "Voronoi_volume_A3": 13.8}, "nearest_atom_to_that_site_now_A": 1.61, "P_to_that_A": 3.61, "over_the_lowest_form_eV": {"r²SCAN": 0.4}}, {"form": "D", "P": {"height_A": -1.22, "neighbours_A": {"Co": [2.1, 2.12, 2.13]}, "next_atom_beyond_those_A": 2.5, "Voronoi_volume_A3": 13.9, "from_the_nearest_Si_site_A": 0.13, "Bader_charge_e": -0.45}, "emptiest_Si_site_before_it_was_emptied": {"height_A": -2.48, "neighbours_A": {"Co": [2.27, 2.28, 2.32, 2.41], "Si": [2.49, 2.52, 2.58, 2.62, 2.69, 2.76]}, "next_atom_beyond_those_A": 3.71, "Voronoi_volume_A3": 13.0}, "nearest_atom_to_that_site_now_A": 2.05, "P_to_that_A": 2.49, "over_the_lowest_form_eV": {"r²SCAN": 0.94}}, {"form": "E", "P": {"height_A": -0.99, "neighbours_A": {"Co": [2.17, 2.17, 2.2]}, "next_atom_beyond_those_A": 2.42, "Voronoi_volume_A3": 13.3, "from_the_nearest_Si_site_A": 0.2, "Bader_charge_e": -0.62}, "emptiest_Si_site_before_it_was_emptied": {"height_A": -1.15, "neighbours_A": {"Co": [2.27, 2.27, 2.3], "Si": [2.36, 2.49, 2.53, 2.64]}, "next_atom_beyond_those_A": 3.28, "Voronoi_volume_A3": 14.6}, "nearest_atom_to_that_site_now_A": 2.05, "P_to_that_A": 3.67, "over_the_lowest_form_eV": {"r²SCAN": 1.2}}, {"form": "F", "P": {"height_A": -0.55, "neighbours_A": {"Co": [2.16, 2.18], "Si": [2.27, 2.34, 2.39], "C": [2.65]}, "next_atom_beyond_those_A": 3.11, "Voronoi_volume_A3": 14.2, "from_the_nearest_Si_site_A": 1.48, "Bader_charge_e": -1.04}, "emptiest_Si_site_before_it_was_emptied": {"height_A": -1.1, "neighbours_A": {"Co": [2.18, 2.19, 2.19]}, "next_atom_beyond_those_A": 2.52, "Voronoi_volume_A3": 13.2}, "nearest_atom_to_that_site_now_A": 1.83, "P_to_that_A": 2.71, "host_atoms_well_off_their_sites": 1, "over_the_lowest_form_eV": {"r²SCAN": 1.88}}], "main_hops": [{"hop": 1, "between_forms": ["one that isn't listed", "one that isn't listed"], "atoms_that_move_A": [["P", 3.48]], "P_at_the_top": {"height_A": -0.79, "neighbours_A": {"Co": [2.13, 2.15], "Si": [2.13, 2.18]}, "next_atom_beyond_those_A": 2.68, "Voronoi_volume_A3": 14.2, "moment_muB": 0.01}, "top_over_the_lowest_form_eV": {"r²SCAN": 2.41}}, {"hop": 2, "between_forms": ["E", "F"], "atoms_that_move_A": [["P", 2.62]], "P_at_the_top": {"height_A": -0.74, "neighbours_A": {"Si": [2.14, 2.18], "Co": [2.14, 2.15]}, "next_atom_beyond_those_A": 2.67, "Voronoi_volume_A3": 13.5, "Bader_charge_e": -1.22}, "top_over_its_two_ends_eV": {"r²SCAN": [1.25, 0.57]}, "top_over_the_lowest_form_eV": {"r²SCAN": 2.45}}, {"hop": 3, "between_forms": ["C", "D"], "atoms_that_move_A": [["Si", 2.69]], "Si_at_the_top": {"height_A": -2.29, "neighbours_A": {"Co": [2.17, 2.21, 2.6, 2.6], "Si": [2.53, 2.62, 2.63, 2.77]}, "next_atom_beyond_those_A": 3.31, "Voronoi_volume_A3": 14.9, "Bader_charge_e": 0.54}, "top_over_its_two_ends_eV": {"r²SCAN": [2.08, 1.54]}, "top_over_the_lowest_form_eV": {"r²SCAN": 2.48}}], "lowest_route_along_[-101]": {"hops_in_a_repeat": 29, "repeat_A": {"[-101]": 5.64, "[1-21]": 9.77}, "highest_hop": 3, "migration_barrier_eV": {"r²SCAN": 2.48, "PBEsol": 2.47, "RPBE": 2.17}}, "lowest_route_along_[1-21]": {"hops_in_a_repeat": 29, "repeat_A": {"[-101]": 5.64, "[1-21]": 9.77}, "highest_hop": 3, "migration_barrier_eV": {"r²SCAN": 2.48, "PBEsol": 2.47, "RPBE": 2.17}}}], "result": {"in the perfect crystal": {"migration_barrier_eV": {"r²SCAN": 2.0, "PBEsol": 1.88, "RPBE": 1.77}}, "along [-101]": {"migration_barrier_eV": {"r²SCAN": 2.48, "PBEsol": 2.47, "RPBE": 2.17}}, "along [1-21]": {"migration_barrier_eV": {"r²SCAN": 2.48, "PBEsol": 2.47, "RPBE": 2.17}}, "segregation_energy_eV_negative_if_bound": {"r²SCAN": -1.08, "PBEsol": -1.12, "RPBE": -0.92}, "easiest_top_over_the_lowest_state_in_the_perfect_crystal_eV": {"r²SCAN": 1.4, "PBEsol": 1.35, "RPBE": 1.25}, "easiest_direction_less_the_perfect_crystal_eV": {"r²SCAN": 0.48, "PBEsol": 0.59, "RPBE": 0.4}, "agreement": "The methods agree on the sign. In r²SCAN, PBEsol and RPBE the migration barrier is higher along the interface. They span 0.19 eV, or 32% of the largest.", "with_the_segregation_energy_counted": {"about": "That difference plus the segregation energy is the change in the activation energy of the flux that this defect carries, while it's dilute and in equilibrium with the perfect crystal. A strongly bound one soon fills its sites, and then gains less. Another defect may carry more.", "easiest_direction_less_the_perfect_crystal_eV": {"r²SCAN": -0.6, "PBEsol": -0.53, "RPBE": -0.52}, "agreement": "The methods agree on the sign. In r²SCAN, PBEsol and RPBE that flux has a lower activation energy along the interface. They span 0.08 eV, or 13% of the largest."}, "log10_rates": {"about": "The common logarithm of (kT/h) exp(−E/kT), per second, with that migration barrier as E. The prefactor is assumed, and entropies and correlation are left out, so it may be off by a few powers of ten. It's for a defect that is already there.", "at_100_C": {"easiest direction": {"r²SCAN": -20.6, "PBEsol": -20.5, "RPBE": -16.4, "spread": 4.2}, "perfect crystal": {"r²SCAN": -14.1, "PBEsol": -12.5, "RPBE": -11.0, "spread": 3.1}}, "at_400_C": {"easiest direction": {"r²SCAN": -5.4, "PBEsol": -5.3, "RPBE": -3.1, "spread": 2.3}, "perfect crystal": {"r²SCAN": -1.8, "PBEsol": -0.9, "RPBE": -0.1, "spread": 1.7}}}}, "structures": {"of": "P in place of Si, with one Si vacancy, at the interface, relaxed in r²SCAN", "cell_A": [[11.2757, 0.0, 0.0], [-5.6379, 9.765, 0.0], [0.0, 0.0, 22.6216]], "interface_at_z_A": 11.31, "symbols": "Co Co Co Co Co Co Co Co Co C C C C C C C C C C C C C Si Si Si Si Si Si Si Si Si Si Si Si Si Si Si Si Si Si Si Si Si Si Si Si Si Si Si Si Si Si Si Co Co Co Co Co Co Co Co Co Co Co Co Co Co Co Co Co Co Co Co Co Co Co Co Co Co Co C C C C C C C C C C C C C C C C C C C C C C C C C C C C C C C C C C C C C C C Si Si Si Si Si Si Si Si Si Si Si Si Si Si Si Si Si Si Si Si Si Si Si Si Si Si Si Si Si Si Si Si Si Si Si Si Si Si Si Si Si Si Si Si Si Si Si Si Si Si Si Si Si Si Si Si Si Si Si Si Si Si Si Si Si Si Si Si Si Si Si Si Si Si Si Si Si Si Si Si Si Si Si Si Si Si Si Si Si Si Si P", "lowest_form_A": [[3.52, 9.18, 0.22], [7.62, 2.18, 0.18], [5.58, 5.51, 0.18], [-4.07, 8.22, 0.22], [0.56, 2.13, 0.22], [-1.73, 5.23, 0.85], [-0.24, 8.65, 0.85], [3.72, 2.08, 0.18], [1.98, 5.65, 0.85], [-0.99, 3.49, 20.52], [1.18, 1.27, 20.56], [2.13, 4.2, 20.49], [-2.11, 8.88, 20.52], [4.35, 2.07, 20.63], [5.26, 4.96, 20.63], [0.0, 6.51, 20.6], [0.94, 9.51, 20.49], [7.31, 2.73, 20.63], [-3.06, 5.83, 20.49], [3.12, 7.15, 20.52], [9.59, 0.39, 20.56], [6.15, 8.11, 20.56], [0.0, 0.0, 22.28], [-1.45, 3.33, 22.35], [-3.43, 6.1, 22.3], [-2.02, 9.36, 22.35], [2.08, 3.74, 22.3], [0.0, 6.51, 22.53], [1.36, 9.69, 22.3], [5.64, 3.26, 22.18], [3.49, 6.84, 22.35], [9.61, 1.35, 1.14], [7.44, 4.28, 1.16], [5.31, 7.64, 1.14], [2.0, 0.78, 1.14], [0.26, 4.25, 1.18], [-2.08, 7.42, 1.18], [5.62, 1.18, 1.16], [3.86, 4.31, 1.16], [1.83, 7.86, 1.18], [9.04, 2.17, 20.0], [0.0, 0.0, 19.83], [0.77, 2.98, 19.95], [-3.44, 7.62, 19.95], [3.0, 0.85, 20.0], [3.9, 3.78, 19.94], [-1.33, 5.28, 19.96], [-0.4, 8.28, 19.96], [6.06, 1.49, 19.94], [6.96, 4.5, 19.94], [1.74, 5.97, 19.96], [2.68, 8.94, 19.95], [4.88, 6.74, 20.0], [5.57, 7.59, 3.41], [9.53, 1.18, 3.41], [7.56, 4.33, 3.43], [-1.81, 7.62, 3.44], [2.0, 0.95, 3.41], [0.09, 4.28, 3.5], [2.03, 7.55, 3.46], [5.74, 1.1, 3.44], [3.9, 4.24, 3.49], [-3.64, 6.47, 6.54], [0.12, -0.04, 6.63], [-1.71, 3.23, 6.61], [0.13, 6.5, 6.59], [-1.78, 9.7, 6.58], [2.02, 3.22, 6.59], [3.87, 6.5, 6.63], [2.01, 9.74, 6.56], [5.82, 3.18, 6.62], [-1.66, 5.38, 9.78], [-3.68, 8.44, 9.83], [0.28, 2.13, 9.82], [2.02, 5.53, 9.78], [0.08, 8.71, 9.75], [4.03, 2.06, 9.49], [5.79, 5.33, 9.52], [3.88, 8.94, 9.91], [8.02, 2.02, 9.83], [-2.17, 8.82, 13.01], [-0.02, 6.51, 12.92], [0.88, 9.5, 13.01], [2.1, 4.21, 13.0], [3.03, 7.22, 13.02], [9.46, 0.52, 12.99], [4.29, 2.02, 13.07], [5.19, 5.03, 13.07], [6.06, 8.08, 13.09], [1.2, 1.25, 13.05], [7.28, 2.76, 13.08], [-3.09, 5.85, 12.98], [-1.01, 3.51, 12.93], [-1.74, 7.03, 15.51], [0.38, 4.76, 15.5], [1.28, 7.75, 15.52], [2.56, 2.52, 15.55], [3.44, 5.5, 15.55], [4.31, 8.51, 15.52], [4.75, 0.26, 15.55], [5.6, 3.26, 15.57], [6.5, 6.28, 15.56], [-3.91, 9.29, 15.54], [7.77, 1.0, 15.55], [8.63, 4.03, 15.53], [-0.5, 1.77, 15.52], [-1.32, 5.27, 18.06], [0.81, 3.01, 18.04], [1.71, 6.0, 18.06], [3.01, 0.8, 18.08], [3.89, 3.78, 18.06], [4.8, 6.76, 18.07], [-0.43, 8.26, 18.06], [6.04, 1.5, 18.06], [6.94, 4.5, 18.06], [-3.45, 7.55, 18.05], [2.61, 8.98, 18.05], [9.06, 2.22, 18.08], [-0.01, 0.01, 17.97], [-3.8, 8.55, 2.64], [0.22, 2.13, 2.63], [-1.8, 5.42, 3.01], [0.15, 8.67, 2.99], [3.8, 2.12, 2.62], [2.01, 5.32, 3.0], [3.76, 8.82, 2.62], [7.6, 2.16, 2.62], [5.68, 5.43, 2.62], [0.07, -0.02, 4.28], [9.46, 3.25, 4.33], [7.52, 6.51, 4.25], [3.87, 0.0, 4.31], [2.0, 3.13, 4.29], [0.11, 6.49, 4.33], [7.67, 0.04, 4.27], [5.76, 3.21, 4.32], [3.86, 6.42, 4.35], [-1.78, 7.55, 5.78], [1.98, 1.02, 5.77], [0.14, 4.31, 5.82], [2.01, 7.58, 5.8], [5.75, 1.03, 5.78], [3.91, 4.3, 5.82], [5.73, 7.58, 5.77], [9.54, 1.07, 5.78], [7.66, 4.29, 5.79], [-3.67, 8.6, 7.42], [0.16, 2.13, 7.42], [-1.74, 5.39, 7.39], [0.12, 8.66, 7.37], [3.9, 2.12, 7.27], [2.0, 5.4, 7.39], [3.89, 8.68, 7.42], [7.73, 2.13, 7.4], [5.76, 5.38, 7.29], [0.14, 6.53, 8.85], [-1.84, 9.62, 8.83], [2.09, 3.22, 8.88], [3.89, 6.55, 8.9], [7.66, 0.0, 8.84], [5.96, 3.15, 8.89], [7.69, 6.38, 8.83], [0.17, -0.02, 8.95], [-1.61, 3.2, 8.9], [-1.73, 7.53, 10.22], [2.19, 0.96, 10.25], [0.22, 4.32, 10.2], [2.02, 7.7, 10.22], [3.9, 4.25, 10.18], [5.61, 7.47, 10.32], [7.69, 4.25, 10.25], [-3.51, 7.64, 12.32], [-1.39, 5.3, 12.24], [-0.42, 8.28, 12.32], [0.73, 2.96, 12.33], [1.73, 5.95, 12.28], [2.62, 8.95, 12.35], [2.96, 0.8, 12.46], [3.87, 3.78, 12.47], [4.81, 6.78, 12.47], [-0.11, 0.01, 12.46], [6.01, 1.5, 12.5], [6.91, 4.53, 12.47], [8.92, 2.24, 12.23], [-3.06, 5.8, 14.89], [-0.94, 3.52, 14.85], [-0.02, 6.51, 14.85], [1.24, 1.27, 14.94], [2.12, 4.25, 14.9], [3.02, 7.24, 14.91], [-2.17, 8.78, 14.91], [4.3, 2.02, 14.96], [5.19, 5.02, 14.96], [6.06, 8.04, 14.96], [0.85, 9.5, 14.92], [7.33, 2.76, 14.95], [9.49, 0.51, 14.91], [8.66, 4.0, 17.44], [-0.48, 1.76, 17.41], [0.4, 4.76, 17.41], [-3.9, 9.29, 17.42], [2.56, 2.53, 17.45], [3.46, 5.52, 17.45], [-1.73, 7.02, 17.42], [4.75, 0.26, 17.45], [5.62, 3.26, 17.45], [6.52, 6.28, 17.45], [1.29, 7.75, 17.42], [7.78, 0.97, 17.45], [4.33, 8.5, 17.41], [5.93, 1.13, 10.27]], "top_of_the_easiest_route_A": [[3.52, 9.18, 0.22], [7.62, 2.18, 0.18], [5.58, 5.51, 0.18], [-4.07, 8.22, 0.22], [0.56, 2.13, 0.22], [-1.73, 5.23, 0.85], [-0.24, 8.65, 0.85], [3.72, 2.08, 0.18], [1.98, 5.65, 0.85], [-0.99, 3.49, 20.52], [1.18, 1.27, 20.56], [2.13, 4.2, 20.49], [-2.11, 8.88, 20.52], [4.35, 2.07, 20.63], [5.26, 4.96, 20.63], [0.0, 6.51, 20.6], [0.94, 9.51, 20.49], [7.31, 2.73, 20.63], [-3.06, 5.83, 20.49], [3.12, 7.15, 20.52], [9.59, 0.39, 20.56], [6.15, 8.11, 20.56], [0.0, 0.0, 22.28], [-1.45, 3.33, 22.35], [-3.43, 6.1, 22.3], [-2.02, 9.36, 22.35], [2.08, 3.74, 22.3], [0.0, 6.51, 22.53], [1.36, 9.69, 22.3], [5.64, 3.26, 22.18], [3.49, 6.84, 22.35], [9.61, 1.35, 1.14], [7.44, 4.28, 1.16], [5.31, 7.64, 1.14], [2.0, 0.78, 1.14], [0.26, 4.25, 1.18], [-2.08, 7.42, 1.18], [5.62, 1.18, 1.16], [3.86, 4.31, 1.16], [1.83, 7.86, 1.18], [9.04, 2.17, 20.0], [0.0, 0.0, 19.83], [0.77, 2.98, 19.95], [-3.44, 7.62, 19.95], [3.0, 0.85, 20.0], [3.9, 3.78, 19.94], [-1.33, 5.28, 19.96], [-0.4, 8.28, 19.96], [6.06, 1.49, 19.94], [6.96, 4.5, 19.94], [1.74, 5.97, 19.96], [2.68, 8.94, 19.95], [4.88, 6.74, 20.0], [5.64, 7.67, 3.41], [9.61, 1.27, 3.4], [7.67, 4.46, 3.43], [-1.75, 7.73, 3.46], [2.08, 1.02, 3.4], [0.2, 4.4, 3.45], [2.1, 7.66, 3.51], [5.83, 1.23, 3.46], [4.0, 4.3, 3.47], [-3.64, 6.68, 6.69], [0.32, 0.14, 6.54], [-1.58, 3.4, 6.58], [0.22, 6.61, 6.56], [-1.57, 9.86, 6.58], [2.16, 3.36, 6.53], [4.0, 6.52, 6.61], [2.23, 9.87, 6.55], [5.98, 3.34, 6.67], [-1.49, 5.58, 9.85], [-3.26, 8.62, 9.92], [0.5, 2.37, 9.74], [2.13, 5.68, 9.81], [0.48, 8.83, 9.47], [4.16, 2.32, 9.43], [5.94, 5.44, 10.13], [4.5, 8.64, 9.48], [8.19, 2.21, 9.8], [-2.26, 8.77, 13.07], [-0.06, 6.45, 12.96], [0.76, 9.44, 13.04], [2.04, 4.16, 13.03], [3.01, 7.13, 13.0], [9.34, 0.44, 13.04], [4.22, 1.96, 13.08], [5.11, 4.95, 13.15], [5.97, 8.0, 12.95], [1.13, 1.2, 13.04], [7.22, 2.75, 13.04], [-3.13, 5.81, 12.98], [-1.03, 3.46, 12.94], [-1.78, 6.99, 15.52], [0.34, 4.72, 15.52], [1.25, 7.71, 15.52], [2.51, 2.48, 15.56], [3.4, 5.46, 15.57], [4.27, 8.47, 15.51], [4.7, 0.22, 15.58], [5.57, 3.22, 15.58], [6.46, 6.25, 15.54], [-3.97, 9.25, 15.53], [7.71, 0.97, 15.55], [8.6, 3.99, 15.52], [-0.55, 1.73, 15.51], [-1.34, 5.25, 18.06], [0.78, 2.99, 18.04], [1.69, 5.98, 18.06], [2.98, 0.78, 18.08], [3.87, 3.75, 18.06], [4.78, 6.74, 18.08], [-0.45, 8.25, 18.06], [6.02, 1.48, 18.07], [6.92, 4.49, 18.06], [-3.47, 7.54, 18.05], [2.59, 8.96, 18.04], [9.04, 2.21, 18.07], [-0.04, -0.01, 17.97], [-3.75, 8.61, 2.64], [0.28, 2.2, 2.63], [-1.7, 5.55, 3.0], [0.22, 8.8, 2.98], [3.87, 2.18, 2.6], [2.14, 5.45, 3.0], [3.81, 8.9, 2.62], [7.68, 2.24, 2.62], [5.74, 5.5, 2.61], [0.16, 0.07, 4.23], [9.57, 3.36, 4.3], [7.6, 6.62, 4.31], [3.99, 0.12, 4.31], [2.09, 3.23, 4.24], [0.19, 6.6, 4.31], [7.76, 0.15, 4.26], [5.9, 3.34, 4.35], [3.95, 6.49, 4.33], [-1.69, 7.67, 5.8], [2.17, 1.18, 5.73], [0.26, 4.45, 5.78], [2.16, 7.67, 5.82], [5.95, 1.19, 5.79], [4.06, 4.38, 5.78], [5.81, 7.72, 5.73], [9.71, 1.24, 5.75], [7.79, 4.48, 5.82], [-3.41, 8.83, 7.36], [0.31, 2.3, 7.34], [-1.67, 5.58, 7.45], [0.33, 8.8, 7.24], [4.04, 2.26, 7.23], [2.11, 5.53, 7.37], [4.1, 8.74, 7.27], [7.89, 2.25, 7.4], [5.87, 5.46, 7.38], [0.32, 6.65, 8.8], [-1.48, 9.86, 8.85], [2.26, 3.45, 8.81], [4.1, 6.5, 8.92], [8.09, 0.12, 8.84], [6.12, 3.37, 8.96], [6.63, 7.22, 9.02], [0.58, 0.18, 8.83], [-1.43, 3.41, 8.85], [2.4, 1.16, 10.22], [0.36, 4.5, 10.22], [2.42, 7.9, 10.22], [6.1, 1.24, 10.15], [3.96, 4.39, 10.29], [10.07, 1.0, 10.28], [7.94, 4.41, 10.21], [-3.56, 7.61, 12.27], [-1.42, 5.25, 12.27], [-0.56, 8.2, 12.46], [0.71, 2.92, 12.32], [1.7, 5.9, 12.27], [2.48, 8.87, 12.44], [2.89, 0.74, 12.48], [3.81, 3.72, 12.53], [4.78, 6.63, 12.36], [-0.21, -0.02, 12.4], [5.94, 1.45, 12.47], [6.81, 4.54, 12.43], [8.89, 2.21, 12.3], [-3.1, 5.77, 14.89], [-0.97, 3.48, 14.86], [-0.05, 6.47, 14.88], [1.19, 1.23, 14.93], [2.07, 4.21, 14.92], [2.99, 7.19, 14.9], [-2.24, 8.75, 14.94], [4.25, 1.97, 14.97], [5.14, 4.98, 15.0], [6.01, 7.99, 14.88], [0.78, 9.46, 14.94], [7.28, 2.73, 14.94], [9.43, 0.46, 14.92], [8.64, 3.98, 17.43], [-0.51, 1.74, 17.41], [0.37, 4.74, 17.42], [-3.94, 9.27, 17.42], [2.53, 2.51, 17.45], [3.44, 5.5, 17.46], [-1.76, 7.0, 17.43], [4.72, 0.24, 17.47], [5.6, 3.24, 17.46], [6.5, 6.26, 17.44], [1.27, 7.72, 17.43], [7.75, 0.96, 17.45], [4.31, 8.48, 17.4], [-1.28, 7.77, 10.27]]}, "notes_on_the_results": {"doubts": ["For P in place of Si, with one Si vacancy, at the interface: at its highest point in either direction the two sides have sheared by 0.5 Å, which one defect couldn't do to a wide interface, so that barrier may depend on the cell's width."]}, "run_times": ["search for forms and paths on the learned potential PET-MAD, 3 runs (211 atoms): 77 to 16,013 s each on 16 vCPUs (AMD EPYC 9755, Intel Xeon Platinum 8488C).", "r²SCAN relaxations of forms, paths and saddles in the DFT code, 26 runs (211 atoms): 20 to 368 s each on one H100.", "force constants on the learned potential PET-MAD, from which DFT's optimiser starts, 19 runs (211 atoms): 82 to 994 s each on 8 vCPUs (AMD EPYC 9755).", "search for forms and paths on the learned potential PET-MAD, 26 runs (95 to 211 atoms): 2 to 4,435 s each on 8 vCPUs (AMD EPYC, AMD EPYC 9755, AMD EPYC 9845, Intel Xeon).", "r²SCAN single point, with a search for lower electronic states, in the DFT code, 17 runs (95 to 324 atoms): 41 to 90 s each on one H100.", "PBEsol stresses of the perfect crystal, for its lattice, in the DFT code (3 atoms): 6 s on 16 vCPUs (AMD EPYC).", "PBEsol single point, with a search for lower electronic states, in the DFT code, 9 runs (211 atoms): 21 to 41 s each on one H100.", "RPBE stresses of the perfect crystal, for its lattice, in the DFT code (3 atoms): 6 s on 16 vCPUs (AMD EPYC).", "RPBE single point, with a search for lower electronic states, in the DFT code, 9 runs (211 atoms): 21 to 29 s each on one H100.", "r²SCAN single point, with a search for lower electronic states, in the DFT code (212 atoms): 608 s on 16 vCPUs (AMD EPYC).", "PBEsol single point, with a search for lower electronic states, in the DFT code (212 atoms): 225 s on 16 vCPUs (AMD EPYC).", "RPBE single point, with a search for lower electronic states, in the DFT code (212 atoms): 487 s on 16 vCPUs (Intel Xeon).", "r²SCAN relaxations of forms, paths and saddles in the DFT code, 6 runs (95 atoms): 347 to 1,019 s each on 8 vCPUs (AMD EPYC 9755, Intel Xeon).", "r²SCAN single point, with a search for lower electronic states, in the DFT code, 6 runs (95 to 96 atoms): 340 to 878 s each on 8 vCPUs (AMD EPYC, AMD EPYC 9755, Intel Xeon).", "r²SCAN single point, with a search for lower electronic states, in the DFT code, in which at least one calculation stopped for want of memory (95 atoms): 810 s on 8 vCPUs (Intel Xeon).", "PBEsol single point, with a search for lower electronic states, in the DFT code, 4 runs (95 to 96 atoms): 149 to 494 s each on 8 vCPUs (AMD EPYC, AMD EPYC 9755, Intel Xeon).", "RPBE single point, with a search for lower electronic states, in the DFT code, 4 runs (95 to 96 atoms): 137 to 273 s each on 8 vCPUs (AMD EPYC, AMD EPYC 9755, Intel Xeon).", "r²SCAN relaxation (95 atoms): 93 s on 8 vCPUs (AMD EPYC 9755).", "r²SCAN relaxation (323 atoms): 15 s on one H100."]}